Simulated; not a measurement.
{"formula": "SmPO4", "space_group": "P2_1/c", "property": "relaxed structure and ground state", "method": {"name": "r²SCAN+D4", "program": "our DFT code", "in_general": "The crystal is relaxed with density functional theory in our DFT code, a plane-wave PAW code, using r²SCAN+D4, with spin. That is r²SCAN, a meta-GGA functional, with the D4 correction for dispersion forces. DFT starts from a learned potential's guess (PET-MAD or PET-OMat) where that lies near the starting structure, and from the starting structure too where the guess goes far. A few collinear magnetic orders are tried wherever a moment survives, and the relaxation keeps the starting symmetry unless such an order lowers it. All this is at 0 K, for perfectly ordered crystals, without zero-point energy, spin–orbit coupling or a Hubbard U. D4 adds an attraction between pairs of atoms, whose strength goes by their elements, their numbers of neighbours and their estimated charges, and a term for triples. For many elements the pairs' strength can change abruptly with the number of neighbours, which put steps of up to 40 meV per atom in the energies of their measured crystals as we scaled the cells. Such steps turned up with Be, Na, Mg, K, Ca, Cr, Mn, Fe, Co, Ni, Rb, Sr, Tc, Ru, Pd, In, Sn, Cs, Ba, Eu, Re, Os, Tl and Pb, though seldom with some of them. Smaller ones, of up to about 7 meV per atom, also turned up with some of the other elements, most often Mo and W.", "caveats": ["Holding 4f in the core leaves false steps in formation energy. Beyond La's own error against measurement, our sesquioxides in plain r²SCAN are bound too weakly by 0.4 eV for each Pr, 0.25 for Nd and 0.1 for Sm, and too strongly by up to 0.1 for Tb to Er and 0.2 for Tm.", "The steps are smaller in alloys. The energy above competing phases mostly cancels these steps. A frozen 4f shell overstates the lanthanides' contraction. In our r²SCAN tests against measured cells, insulators' volumes were typically 2% too large with Pr or Nd and 1 to 2% too small with Dy to Tm, against 0.5% too large with Y, La or Lu.", "Our PAW files hold the 4f electrons of Sm in the core, as those of a trivalent ion, so its 4f moments and levels are left out unless a method treats that shell by name."]}, "notes": ["Sm is calculated as trivalent, with its 4f electrons held in the core, so their moment and levels are left out. Its PAW file is pslibrary's, regenerated by Quantum ESPRESSO 7.5's atomic code with an added f projector that was set by agreement with VASP.", "Holding 4f in the core leaves false steps in formation energy. Beyond La's own error against measurement, our sesquioxides in plain r²SCAN are bound too weakly by 0.4 eV for each Pr, 0.25 for Nd and 0.1 for Sm, and too strongly by up to 0.1 for Tb to Er and 0.2 for Tm. Gd's and Lu's, with 4f in the valence, are 0.15 and 0.2 too weak on that scale. The steps are smaller in alloys. The energy above competing phases mostly cancels these steps. A frozen 4f shell overstates the lanthanides' contraction. In our r²SCAN tests against measured cells, insulators' volumes were typically 2% too large with Pr or Nd and 1 to 2% too small with Dy to Tm, against 0.5% too large with Y, La or Lu."], "structure": {"cell": {"a": 6.334, "b": 6.878, "c": 8.03, "beta": 126.17}, "sites": [["Sm", "4e", 0.1831, 0.1561, 0.2816], ["P", "4e", 0.311, 0.6618, 0.1977], ["O", "4e", 0.1183, 0.665, 0.6173], ["O", "4e", 0.1887, 0.5033, 0.2506], ["O", "4e", 0.3393, 0.6032, 0.0269], ["O", "4e", 0.4082, 0.2112, 0.1217]], "relaxed_in": "r²SCAN+D4", "starting_structure": "a measured one from the Crystallography Open Database", "before_relaxation": {"space_group": "P2_1/c", "cell": {"a": 6.365, "b": 6.888, "c": 8.049, "beta": 126.3}, "sites": [["Sm", "4e", 0.1834, 0.1564, 0.2815], ["P", "4e", 0.3096, 0.6618, 0.1966], ["O", "4e", 0.1186, 0.6659, 0.6178], ["O", "4e", 0.1906, 0.502, 0.2501], ["O", "4e", 0.3354, 0.6025, 0.0252], ["O", "4e", 0.4104, 0.2125, 0.1217]]}}, "values": {"volume_Å3_per_atom": 11.77, "density_g_per_cm3": 5.77, "band_gap_eV": 6.46, "least_direct_gap_eV": 6.52, "magnetic_order_without_4f_moments": "none"}, "measured": ["Measured at an unlisted temperature: a = 6.365 Å, b = 6.888 Å, c = 8.049 Å and β = 126.30° (Ni et al., American Mineralogist 80, 21, 1995; COD 9001651). The relaxed volume is 0.7% smaller. In the measured cell, the relaxed fractional coordinates put every atom within 0.03 Å of its measured place."], "notes_on_the_results": {"notes": ["Relaxed SmPO₄: space group P2_1/c, 24 atoms in the primitive cell, 11.77 Å³ per atom, 5.77 g/cm³", "Neighbours: Sm has 9 O at 2.39 to 2.77 Å [1 more O at 3.19 Å]. P has 4 O (1 at 1.53, 2 at 1.54 and 1 at 1.55 Å). O1 has 1 P at 1.55 Å and 3 Sm (1 at 2.48, 1 at 2.59 and 1 at 2.77 Å). O2 has 1 P at 1.54 Å and 2 Sm at 2.40 and 2.45 Å. O3 has 1 P at 1.54 Å and 2 Sm at 2.40 and 2.48 Å. O4 has 1 P at 1.53 Å and 2 Sm at 2.39 and 2.45 Å.", "Formation energy: −3.323 eV per atom, from rhombohedral Sm (space group R-3m), black P (space group Cmce; measured enthalpies start from red P or else from white P, which lies higher) and O₂ molecules.", "Magnetism: no moments survive from a start with parallel spins. Sm's 4f moment is left out, since its 4f electrons are held in the core.", "Band gap (r²SCAN+D4): 6.46 eV, indirect, from the zone-boundary point k = (0.5, 0, 0) to Γ. The least direct gap is 6.52 eV, at Γ. Here k is in the reciprocal axes of the conventional cell."]}, "run_times": {"this_calculation": ["The learned potential PET-OMat, first guess at the structure, which DFT may not use (24 atoms): 10 s on 4 vCPUs (AMD EPYC).", "Our DFT code, r²SCAN+D4 single point (24 atoms, 36 k-points, spin-polarised): 19 s on 4 vCPUs (AMD EPYC).", "Our DFT code, r²SCAN+D4 single point (24 atoms, 144 k-points): 17 s on 16 vCPUs (Intel Xeon).", "Our DFT code, r²SCAN+D4 relaxation (24 atoms, 36 k-points, 5 steps): 13 s on 16 vCPUs (Intel Xeon).", "Our DFT code, r²SCAN+D4 single point with band energies (24 atoms, 36 k-points, bands at 98 k-points): 13 s on 16 vCPUs (Intel Xeon).", "Our DFT code, r²SCAN+D4 single point with band energies (24 atoms, 36 k-points, bands at 10 k-points): 11 s on 4 vCPUs (AMD EPYC).", "Together these used 14 vCPU-minutes."]}}